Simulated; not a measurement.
{"formula": "NaH6TeO6F", "space_group": "R3", "property": "second-order optical susceptibility", "method": {"name": "r²SCAN perturbation theory to third order, for the electrons at low frequency with the ions held, on the structure from r²SCAN+rVV10", "program": "The DFT code, with our own scripts for the figures over directions", "known_error": "In our tests on 17 crystals with gaps over 1.5 eV in r²SCAN, a main entry was typically 15% from the one measured with infrared light and at worst 3 times it, in NaNO₂, and small entries were far rougher."}, "notes": ["The response has local fields but no excitons, and keeps r²SCAN's own gap, which is about 4.7 eV on its k-mesh, though a mesh can miss the band edges.", "d is half of χ⁽²⁾, in Voigt's notation with x along a and z along c. Symmetry, and Kleinman's at low frequency, gives the entries that aren't listed, and all change sign in the inverted crystal.", "A powder's d is Kurtz and Perry's root mean square over orientations, which ignores phase matching. The largest d is a size, without its sign.", "Miller's ratio is the powder's d over the cube of the mean linear susceptibility.", "The groups that contain hydrogen are held in one orientation here. In a real crystal such groups often turn or are disordered, which can average their share of the effect away.", "The values leave out spin–orbit coupling.", "The remaining notes are on the crystal's structure and ground state.", "The gap in r²SCAN+rVV10 is typically 20 to 30% too narrow, by our tests."], "values": {"powder_d_pm_per_V": 0.64, "largest_d_with_pump_and_harmonic_polarised_alike_pm_per_V": 1.48, "light_polarised_for_that_d": "along c", "d_pm_per_V": {"d33": -1.48, "d22": 0.27, "d11": -0.15, "d31": 0.15}, "refractive_indices_for_light_polarised": {"across c": 1.587, "along c": 1.614}, "miller_ratio_pm_per_V": 0.172}, "structure": {"cell": {"a": 5.929, "c": 13.414}, "sites": [["Na", "3a", 0, 0, 0], ["H", "9b", 0.016, 0.5404, 0.8991], ["H", "9b", 0.1091, 0.4097, 0.463], ["Te", "3a", 0, 0, 0.3715], ["O", "9b", 0.0208, 0.7391, 0.2938], ["O", "9b", 0.0978, 0.3748, 0.1196], ["F", "3a", 0, 0, 0.8214]], "relaxed_in": "r²SCAN+rVV10", "starting_structure": "a calculated one from the Materials Project"}, "ground_state": {"method": "r²SCAN+rVV10", "program": "dft", "energy_above_hull_meV_per_atom": 0, "magnetic_order": "none"}, "run_times": {"this_property": ["r²SCAN DFPT Raman tensors and χ⁽²⁾ with their ground state (15 atoms, 3×3×3 k-mesh, 4×4×4 k-mesh for the density and further k-points of its own for the field's response): 30 s on 16 vCPUs (AMD EPYC)."]}}